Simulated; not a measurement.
{"formula": "GeTe", "space_group": "R3m", "property": "a dopant's or impurity's charge states, levels and formation energy", "of": {"defect": "Al on Ge's site"}, "series": ["Guests on Ge's site in GeTe (R3m)", "Al on Ge's site in different crystals"], "results": {"r²SCAN+rVV10": {"method": {"name": "r²SCAN+rVV10 supercell at one k-point, searched from several starting structures in PBEsol, corrected for its size, and set against HSE06's band edges, with the energies of the states that are stable or nearly so from a larger supercell of 100 atoms at four k-points", "program": "VASP 6.6.1 for the supercells and the alignment of the band edges, and our DFT code for the host's permittivities, gap in HSE06 and competing phases, with our own scripts for the search, the relaxations and the size correction", "known_error": "As it's run here, 23 levels of single acceptors were 0.20 eV from measured ones on average, or 48% of their mean depth, and mostly too deep. It gave no value for 1 more, which may be the harder ones. For impurities of all sorts it missed our pass mark in Ge, since it lacked over a fifth of the levels and it often mistook the change from one guest to another: 29 levels were 24% of the gap off on average, and mostly too high. The tests of the method as it's run here weren't blind: the calculation, and our rules for which values count, were refined after results on those cases had been seen, though nothing was fitted to them. With earlier builds and no larger supercell, a blind test missed our pass mark on 15 acceptors, whose depths were 0.20 eV from measured ones on average (75% of the mean depth), and mostly too large. Formation energies were checked only for 8 interstitial 3d metals in Si, and were 0.43 eV (16%) from measured ones on average, and mostly too low.", "formation_energies": "They are VASP's, all lowered by 0.02 eV, which is our DFT code's difference from it on single points at a charge of 0, each with its own elements. That is because VASP's PAW files here are lighter."}, "values": {"host_band_gap_in_HSE06_eV": 0.72, "stable_charges": [1, 0, -1], "transition_levels": [{"charges": "+1/0", "above_valence_band_eV": 0.25, "below_conduction_band_eV": 0.47}, {"charges": "0/-1", "above_valence_band_eV": 0.41, "below_conduction_band_eV": 0.31}], "formation_energy_with_fermi_level_at_valence_band_top_eV": {"+1": 0.83, "0": 1.08, "-1": 1.49}, "formation_energy_with_fermi_level_in_mid_gap_eV": 1.08, "growth_for_these_energies": {"favours_the_defect": "most", "chemical_potentials_from_elements_at_0_K_eV": {"Al": -1.25, "Ge": 0.0}, "in_equilibrium_with": ["elemental Ge", "solid AlGeTe₃ (structure from our own calculations)"]}, "unpaired_electrons": {"+1": 0, "0": 1, "-1": 0}, "capture_of_a_carrier": {"check_of_the_relaxation_energy": {"method": "r²SCAN+rVV10 in VASP, on its own structures, corrected for each cell's size", "in_the_first_supercell_at_one_k_point_eV": 0.09, "in_100_atoms_with_four_k_points_eV": 0.06}, "charge_before": -1, "captures": "hole", "zero_phonon_line_eV": 0.41, "relaxation_energy_eV": 0.09, "mean_phonon_energy_meV": null, "huang_rhys_factor": null, "classical_barrier_to_nonradiative_capture_eV": null, "emission_peak_if_radiative_eV": 0.32, "emission_width_at_300_K_eV": 0.16}}, "bader_charges": {"method": "Bader's partition of r²SCAN+rVV10's density in our DFT code, on VASP's structures and spins, in units of e. They are usually much smaller than formal charges.", "by_the_cell's_charge": {"+1": {"guest": 1.74, "atom_that_it_replaces": 0.39, "nearest_neighbours": [{"element": "Te", "count": 6, "mean_charge": -0.58, "in_the_perfect_crystal": -0.39}]}, "0": {"guest": 1.4, "atom_that_it_replaces": 0.39, "nearest_neighbours": [{"element": "Te", "count": 6, "mean_charge": -0.55, "in_the_perfect_crystal": -0.39}]}, "−1": {"guest": 1.09, "atom_that_it_replaces": 0.39, "nearest_neighbours": [{"element": "Te", "count": 6, "mean_charge": -0.53, "in_the_perfect_crystal": -0.39}]}}}, "second_code": {"method": "Our DFT code repeated the stable states in r²SCAN+rVV10 as single points on VASP's structures and spins, with its own PAW files and its own energies of the elements. It then searched each for a lower electronic state, with the spin free and the atoms held. The structures, the band edges, any change in a larger supercell and any hydrogen-like estimate are taken from the first calculation, so those aren't checked.", "levels_above_valence_band": {"(+1/0)": {"VASP_eV": 0.25, "dft_eV": 0.25, "difference_as_percent_of_the_gap": 0.3}, "(0/−1)": {"VASP_eV": 0.41, "dft_eV": 0.42, "difference_as_percent_of_the_gap": 1.4}}, "formation_energy_from_the_elements_in_mid_gap": {"VASP_eV": -0.15, "dft_eV": -0.17, "difference_as_percent": -11.8}, "search_by_charge": {"+1": "It found no state more than 0.05 eV lower.", "0": "It found no state more than 0.05 eV lower.", "−1": "It found no state more than 0.05 eV lower."}}, "g0w0": {"method": "Our DFT code ran G₀W₀ from r²SCAN, without spin–orbit coupling, on the host's own cell, with a k-mesh of 6×6×6, and on the defect's closed shells, with the supercell's 50 sites and one k-point. A closed shell's quasiparticle gives the level with the atoms held, and our own code corrects that for the cell's size, taking its charge as a point. VASP's energy of the relaxation that follows is added where an electron leaves, and subtracted where one arrives. A level that takes several electrons at once is the mean of its steps. These levels weren't converged in the cell's size or checked against measurements, and a d or f level can depend strongly on the functional from which G₀W₀ starts.", "host's_gap_eV": 0.72, "levels": {"(0/−1)": {"r²SCAN+rVV10's_level_as_percent_of_HSE06's_gap": 57, "G₀W₀'s_level_above_its_valence_band_eV": 0.39, "as_percent_of_its_gap": 53, "steps": [{"from_charge": -1, "to_charge": 0, "G₀W₀'s_level_with_the_atoms_held_eV": 0.22, "r²SCAN+rVV10's_relaxation_energy_eV": 0.09, "change_in_a_larger_supercell_eV": 0.07}]}}}}, "HSE06": {"method": {"name": "HSE06 supercell at one k-point, with the atoms relaxed from where r²SCAN+rVV10 left them after a search in PBEsol, and corrected for its size, with r²SCAN+rVV10's changes of energy in a larger supercell of 100 atoms at four k-points", "program": "Our DFT code, after the semilocal runs in VASP 6.6.1, with our own scripts for the search, the relaxations and the size correction", "known_error": "As it's run here, 22 levels of single acceptors were 0.12 eV from measured ones on average, or 29% of their mean depth. It gave no value for 2 more, which may be the harder ones. For impurities of all sorts it missed our pass mark in Ge, since it lacked over a fifth of the levels and it often mistook the change from one guest to another: 30 levels were 24% of the gap off on average, and mostly too high. The tests of the method as it's run here weren't blind: the calculation, and our rules for which values count, were refined after results on those cases had been seen, though nothing was fitted to them."}, "values": {"host_band_gap_eV": 0.72, "stable_charges": [1, 0, -1], "transition_levels": [{"charges": "+1/0", "above_valence_band_eV": 0.28, "below_conduction_band_eV": 0.44}, {"charges": "0/-1", "above_valence_band_eV": 0.38, "below_conduction_band_eV": 0.34}], "capture_of_a_carrier": {"check_of_the_relaxation_energy": {"method": "r²SCAN+rVV10 in VASP, on its own structures, corrected for each cell's size", "in_the_first_supercell_at_one_k_point_eV": 0.09, "in_100_atoms_with_four_k_points_eV": 0.06}, "charge_before": -1, "captures": "hole", "zero_phonon_line_eV": 0.38, "relaxation_energy_eV": 0.1, "mean_phonon_energy_meV": null, "huang_rhys_factor": null, "classical_barrier_to_nonradiative_capture_eV": null, "emission_peak_if_radiative_eV": 0.29, "emission_width_at_300_K_eV": 0.17}}}, "DD-RSH-CAM": {"method": {"name": "DD-RSH-CAM supercell at one k-point, with the atoms relaxed from where r²SCAN+rVV10 left them after a search in PBEsol, and corrected for its size, with r²SCAN+rVV10's changes of energy in a larger supercell of 100 atoms at four k-points", "program": "Our DFT code, after the semilocal runs in VASP 6.6.1, with our own scripts for the search, the relaxations and the size correction", "known_error": "As it's run here, 20 levels of single acceptors were 0.53 eV from measured ones on average, or 122% of their mean depth, and mostly too deep. We count that as a miss. It gave no value for 4 more, which may be the harder ones. For impurities of all sorts it missed our pass mark in Ge, since it lacked over a fifth of the levels and it often mistook the change from one guest to another: 30 levels were 23% of the gap off on average, and mostly too high. The tests of the method as it's run here weren't blind: the calculation, and our rules for which values count, were refined after results on those cases had been seen, though nothing was fitted to them."}, "values": {"host_band_gap_eV": 0.54, "stable_charges": [1, 0, -1], "transition_levels": [{"charges": "+1/0", "above_valence_band_eV": 0.15, "below_conduction_band_eV": 0.39}, {"charges": "0/-1", "above_valence_band_eV": 0.23, "below_conduction_band_eV": 0.3}], "capture_of_a_carrier": {"check_of_the_relaxation_energy": {"method": "r²SCAN+rVV10 in VASP, on its own structures, corrected for each cell's size", "in_the_first_supercell_at_one_k_point_eV": 0.07, "in_100_atoms_with_four_k_points_eV": 0.07}, "charge_before": 0, "captures": "electron", "zero_phonon_line_eV": 0.3, "relaxation_energy_eV": 0.08, "mean_phonon_energy_meV": null, "huang_rhys_factor": null, "classical_barrier_to_nonradiative_capture_eV": null, "emission_peak_if_radiative_eV": 0.22, "emission_width_at_300_K_eV": 0.15}}}}, "agreement": "The functionals r²SCAN+rVV10, HSE06 and DD-RSH-CAM agree that this defect can turn positive (a donor level) or negative (an acceptor level), and that it is stable at a charge of +1, 0 and −1. A level counts here however deep it is, and needn't dope the crystal. Of the levels that can be compared, (0/−1) differs most: r²SCAN+rVV10, HSE06 and DD-RSH-CAM put it 57%, 53% and 43% of the way up their gaps, and differ by 14% of the gap. These results aren't independent: the hybrids start from r²SCAN+rVV10's structures and spins, or from each other's, and try no other charge, and r²SCAN+rVV10 takes HSE06's band edges.", "formation_energy_from_the_elements_in_mid_gap": {"about": "The guest comes from its element at 0 K, and any atom that it replaces returns to its own, so no compound limits their chemical potentials. The Fermi level is in the middle of HSE06's gap, and each method has its own lowest charge there. The elements have r²SCAN's structures and magnetic orders in each method, but for weak moments and moves worth under 0.05 eV, and any change that r²SCAN found in a larger supercell is added in each. Unless it's noted otherwise, the r²SCAN and rev-vdW-DF2 values are VASP's, shifted by our DFT code's difference from it on single points in r²SCAN. The HSE06 value comes from the same code and supercells as its levels, with no dispersion forces. The rev-vdW-DF2 value comes from single points in VASP on r²SCAN's structures and spins, at each charge within 0.5 eV of the lowest in r²SCAN. HSE06's and rev-vdW-DF2's formation energies haven't been checked against measurements. The charge in mid-gap is 0 in r²SCAN+rVV10, 0 in HSE06, −1 in rev-vdW-DF2.", "r²SCAN+rVV10": {"program": "VASP, shifted towards our DFT code", "charge": 0, "energy_eV": -0.17}, "HSE06": {"program": "our DFT code", "charge": 0, "energy_eV": -0.17, "by_charge_with_fermi_level_at_valence_band_top_eV": {"+1": -0.46, "0": -0.17, "−1": 0.21}}, "rev-vdW-DF2": {"program": "VASP, shifted towards our DFT code", "charge": -1, "energy_eV": -0.06}, "agreement": {"on_the_sign": "too near zero to tell", "spread_eV": 0.11, "spread_as_percent_of_the_mean_size": 83}}, "explaining_quantities": {"about": "These are for the first supercell, and the charges that came out stable, except those whose energy is only an estimate. Each functional relaxes from the last one's structure, and stops once it's predicted to gain under 8 meV more (16 in r²SCAN, after its first step), so distances may be a few hundredths of an Å off its own minimum, or still the last one's. One k-point can split bonds that should be equal, by as much as 6% for a soft centre in a narrow gap, and so a splitting of that size doesn't show a real distortion. A guest's move off its site may be false too. Orbitals are Kohn–Sham ones at the supercell's one k-point, which misses the band edges, and count from that functional's own valence-band top with no correction for the cell's charge, so they aren't transition levels. The nearest atoms needn't all be bonded.", "host_band_edges_on_r²SCAN+rVV10's_structure_with_the_mean_potentials_aligned": {"r²SCAN+rVV10": {"valence_band_top_eV": 0.0, "conduction_band_bottom_eV": 0.52}, "HSE06": {"valence_band_top_eV": -0.11, "conduction_band_bottom_eV": 0.61}}, "host_static_permittivity_in_r²SCAN_principal_values": [39.2, 105.8, 105.8], "r²SCAN+rVV10": {"moments_and_shares": "within VASP's atomic spheres", "nearest_atoms_of_the_replaced_atom_Å": {"Te": [2.8, 2.86, 2.86, 3.17, 3.18, 3.23]}, "by_charge": {"+1": {"no_atom_moved_in_this_functional": true, "nearest_atoms_Å": {"Te": [2.76, 2.76, 2.79, 2.85, 3.12, 3.16]}, "guest_off_its_site_Å": 0.14, "largest_move_of_a_host_atom_Å": 0.28, "the_cell's_moment_μB": 0, "highest_filled_orbital": {"eV": -0.49, "percent_on_the_guest": 0}, "lowest_empty_orbital": {"eV": 0.32, "percent_on_the_guest": 14}}, "0": {"no_atom_moved_in_this_functional": true, "nearest_atoms_Å": {"Te": [2.79, 2.81, 2.81, 3.07, 3.07, 3.1]}, "guest_off_its_site_Å": 0.06, "largest_move_of_a_host_atom_Å": 0.08, "the_cell's_moment_μB": 1, "moment_on_the_guest_μB": 0.12, "highest_filled_orbital": {"eV": 0.01, "percent_on_the_guest": 15}, "lowest_empty_orbital": {"eV": 0.31, "percent_on_the_guest": 15}}, "-1": {"no_atom_moved_in_this_functional": true, "nearest_atoms_Å": {"Te": [2.86, 2.87, 2.87, 3.05, 3.05, 3.11]}, "guest_off_its_site_Å": 0.09, "largest_move_of_a_host_atom_Å": 0.08, "the_cell's_moment_μB": 0, "highest_filled_orbital": {"eV": 0.1, "percent_on_the_guest": 16}, "lowest_empty_orbital": {"eV": 0.86, "percent_on_the_guest": 0}}}}, "HSE06": {"moments_and_shares": "Hirshfeld's and Voronoi's, in our DFT code", "nearest_atoms_of_the_replaced_atom_Å": {"Te": [2.8, 2.86, 2.86, 3.18, 3.18, 3.23]}, "by_charge": {"+1": {"nearest_atoms_Å": {"Te": [2.75, 2.76, 2.76, 2.81, 3.14, 3.17]}, "guest_off_its_site_Å": 0.15, "largest_move_of_a_host_atom_Å": 0.28, "the_cell's_moment_μB": 0, "highest_filled_orbital": {"eV": -0.56, "percent_on_the_guest": 1}, "lowest_empty_orbital": {"eV": 0.56, "percent_on_the_guest": 16}}, "0": {"no_atom_moved_in_this_functional": true, "nearest_atoms_Å": {"Te": [2.79, 2.8, 2.8, 3.08, 3.08, 3.11]}, "guest_off_its_site_Å": 0.06, "largest_move_of_a_host_atom_Å": 0.08, "the_cell's_moment_μB": 1, "moment_on_the_guest_μB": 0.21, "highest_filled_orbital": {"eV": 0.03, "percent_on_the_guest": 18}, "lowest_empty_orbital": {"eV": 0.49, "percent_on_the_guest": 18}}, "-1": {"no_atom_moved_in_this_functional": true, "nearest_atoms_Å": {"Te": [2.86, 2.86, 2.87, 3.05, 3.05, 3.12]}, "guest_off_its_site_Å": 0.09, "largest_move_of_a_host_atom_Å": 0.08, "the_cell's_moment_μB": 0, "highest_filled_orbital": {"eV": 0.1, "percent_on_the_guest": 18}, "lowest_empty_orbital": {"eV": 1.11, "percent_on_the_guest": 1}}}}, "DD-RSH-CAM": {"moments_and_shares": "Hirshfeld's and Voronoi's, in our DFT code", "nearest_atoms_of_the_replaced_atom_Å": {"Te": [2.81, 2.87, 2.87, 3.17, 3.17, 3.22]}, "by_charge": {"+1": {"nearest_atoms_Å": {"Te": [2.77, 2.77, 2.78, 2.82, 3.12, 3.15]}, "guest_off_its_site_Å": 0.15, "largest_move_of_a_host_atom_Å": 0.27, "the_cell's_moment_μB": 0, "highest_filled_orbital": {"eV": -0.54, "percent_on_the_guest": 1}, "lowest_empty_orbital": {"eV": 0.36, "percent_on_the_guest": 15}}, "0": {"no_atom_moved_in_this_functional": true, "nearest_atoms_Å": {"Te": [2.8, 2.82, 2.82, 3.06, 3.07, 3.09]}, "guest_off_its_site_Å": 0.06, "largest_move_of_a_host_atom_Å": 0.08, "the_cell's_moment_μB": 1, "moment_on_the_guest_μB": 0.19, "highest_filled_orbital": {"eV": -0.01, "percent_on_the_guest": 17}, "lowest_empty_orbital": {"eV": 0.27, "percent_on_the_guest": 17}}, "-1": {"no_atom_moved_in_this_functional": true, "nearest_atoms_Å": {"Te": [2.87, 2.87, 2.88, 3.04, 3.04, 3.1]}, "guest_off_its_site_Å": 0.09, "largest_move_of_a_host_atom_Å": 0.08, "the_cell's_moment_μB": 0, "highest_filled_orbital": {"eV": 0.03, "percent_on_the_guest": 17}, "lowest_empty_orbital": {"eV": 0.89, "percent_on_the_guest": 0}}}}}, "structure": {"host": {"relaxed_in": "r²SCAN+rVV10", "relaxed_by": "our DFT code", "cell": {"a": 4.171, "c": 10.808}, "sites": [["Ge", "3a", 0, 0, 0], ["Te", "3a", 0, 0, 0.4678]], "starting_structure": "a calculated one from the Materials Project"}, "defect_in_r²SCAN+rVV10": {"supercell_vectors_Å": [[0.0, 0.0, -10.808], [10.428, 6.021, -3.603], [0.0, -12.042, -3.603]], "the_16_nearest_atoms_from_the_guest_by_charge_Å": {"+1": [["Te", -2.02, -1.2, 1.45], ["Te", -0.02, 2.33, 1.48], ["Te", 2.02, -1.22, 1.49], ["Te", 1.86, 1.05, -1.89], ["Te", -2.12, 1.13, -1.99], ["Te", -0.06, -2.44, -2.0], ["Ge", 2.02, 3.57, 0.04], ["Ge", 4.12, -0.06, 0.05], ["Ge", -2.16, 3.54, 0.06], ["Ge", 2.01, -3.67, 0.06], ["Ge", -0.08, 2.35, -3.52], ["Ge", -4.24, -0.03, 0.06], ["Ge", 2.01, -1.27, -3.52], ["Ge", -2.13, -3.69, 0.06], ["Ge", -2.09, -1.23, -3.58], ["Ge", 2.0, 1.13, 3.7]], "0": [["Te", -2.03, -1.17, 1.51], ["Te", 0.04, 2.38, 1.49], ["Te", 2.09, -1.16, 1.49], ["Te", -2.02, 1.19, -1.98], ["Te", 0.02, -2.34, -1.99], ["Te", 2.06, 1.19, -2.0], ["Ge", -2.09, 3.59, 0.04], ["Ge", 2.07, -3.61, 0.04], ["Ge", 2.09, 3.62, 0.03], ["Ge", 4.18, 0.0, 0.03], ["Ge", -4.19, -0.01, 0.04], ["Ge", -2.1, -3.62, 0.04], ["Ge", -0.01, 2.41, -3.53], ["Ge", 2.07, -1.21, -3.54], ["Ge", -2.11, -1.22, -3.54], ["Ge", 2.06, 1.19, 3.65]], "-1": [["Te", 0.04, 2.39, 1.58], ["Te", 2.09, -1.17, 1.58], ["Te", -2.06, -1.2, 1.6], ["Te", 0.03, -2.34, -1.95], ["Te", -2.01, 1.19, -1.95], ["Te", 2.09, 1.2, -1.96], ["Ge", -2.09, 3.6, 0.1], ["Ge", -4.17, -0.02, 0.09], ["Ge", -2.1, -3.6, 0.08], ["Ge", 2.08, 3.61, 0.09], ["Ge", 2.08, -3.62, 0.09], ["Ge", 4.17, -0.01, 0.09], ["Ge", 2.08, -1.21, -3.5], ["Ge", -0.01, 2.41, -3.49], ["Ge", -2.1, -1.21, -3.49], ["Ge", -2.08, 1.21, 3.65]]}}}, "notes": {"on all the methods": ["Charges from +1 to −1 were calculated, in a supercell of 50 atoms whose images lie 10.8 Å apart. There, at one mean-value k-point, away from Γ, VASP relaxed 30 defect structures with PBEsol, and then, with r²SCAN+rVV10, the best at each charge that the defect held. A relaxation stops, often at its first step in the second functional, once it is predicted to gain under 4 meV more in the first or 8 meV in the second (16 after its first step), and that gain is counted. One that runs out of steps may have up to 50 meV left. The size correction (after Kumagai and Oba) uses a static permittivity of 39 to 106 by axis. Of the structures in PBEsol, 12 began from random distortions, at charges of +1, 0 and −1. Where PBEsol left other forms near the best there, the lowest few were relaxed in r²SCAN+rVV10 too. That stage found no clearly lower state that is counted.", "Only the nearest neighbours are listed, so longer bonds may be left out.", "Every value leaves out spin–orbit coupling, which in r²SCAN+rVV10 narrows the host's gap by 0.10 eV (20%).", "The host was relaxed with its symmetry kept. On a coarser k-mesh that both codes took, VASP's gap with the supercell's PAW files differs from our DFT code's in HSE06 by −0.020 eV (−2.7%), and in DD-RSH-CAM by +0.030 eV (+5.5%).", "DD-RSH-CAM's share of exact exchange comes from the electronic permittivity in r²SCAN, and wasn't made self-consistent. Fitted to the screening in the random-phase approximation on r²SCAN's bands, its inverse range is 1.21 Å⁻¹.", "The search can still miss a lower structure. In 91 settled defects of a random sample, twelve further random starting structures at each charge that they held lowered the least energy at some Fermi level by over 0.1 eV in 11, in r²SCAN's first supercell. The median of those falls was 0.4 eV (17% of the gap), and the largest 1.9 eV. Counting unstable charges too, 27 of 424 states fell by over 0.1 eV. This record's values include no such further random structures.", "To scale any error here, 0.1 eV is 14% of this crystal's gap in HSE06. The tests and other runs of ours that the methods' notes cite mostly used earlier builds of the programs."], "on r²SCAN+rVV10": ["Aligned by the mean electrostatic potential, HSE06's valence-band top lies 0.11 eV below r²SCAN+rVV10's, and its conduction-band bottom 0.09 eV above r²SCAN+rVV10's, whose gap is 0.52 eV with the supercell's settings. Unless it is said below, a deep level stays put while those edges move, so its depth changes by that edge's shift.", "With r²SCAN+rVV10, VASP also relaxed the states that are stable or nearly so in a larger supercell, of 100 atoms whose images lie 14.0 Å apart, and corrected them likewise. That changed their energies by −0.08 eV at +1, −0.04 eV at 0 and +0.03 eV at −1. In that cell they and the perfect crystal were last relaxed with four k-points in place of one, which by itself changed their energies by up to 0.05 eV. One k-point had distorted the perfect crystal there, by 0.06 Å (root mean square), which the four undid. The first supercell keeps such a distortion, of 0.04 Å in r²SCAN+rVV10, so its structures are less sure. The results include those changes, while the structures and the relaxation that follows a capture are the first cell's. Any other charge takes the change of the nearest one that was repeated. Counting from the valence-band top, the first cell alone gave (+1/0) at 0.22 eV; (0/−1) at 0.34 eV.", "At a charge of −1, it has 6 Te at 2.86 to 3.11 Å, where Ge had 6 Te at 2.81 to 3.23 Å. At a charge of 0, with one unpaired electron, it has 6 Te at 2.79 to 3.10 Å, where Ge had 6 Te at 2.81 to 3.23 Å. At a charge of +1, it has 6 Te at 2.76 to 3.16 Å, where Ge had 6 Te at 2.81 to 3.23 Å.", "At a charge of −1 the defect can capture a hole from the valence-band top, which frees 0.41 eV. The atoms then move, by 2.0 amu^½ Å in mass-weighted distance, and give 0.09 eV to phonons, so the emission peaks at 0.32 eV. They relax too little within the cell for the phonons' energy to be told from noise, but by a classical estimate the band is 0.16 eV wide at half its height at 300 K. As it came, that energy is 17 meV, for a Huang–Rhys factor of 5.7, which is only for information. The two states' parabolas cross 0.26 eV up, which is the classical barrier to capture without light. Any error in HSE06's gap passes into these energies. With so little relaxation the barrier can't be told from noise either. In our tests of an earlier version of this method in GaN, emission peaks were 0.15 to 0.9 eV too low, or 4 to 26% of its gap.", "The charge 0 is stable by only 0.08 eV, which is within this method's error, so it may not be stable at all.", "The chemical potentials rest on energies at 0 K in r²SCAN+rVV10, by our DFT code, of the elements, the host and any competing phases, each relaxed within its symmetry and searched for lower magnetic states in small cells. Those phases were picked from lists of known and predicted crystals by earlier calculations and learned potentials' estimates, so one may have been missed. Unmeasured cells that seem to be only the host with a little of the guest weren't counted.", "The potentials depend on a compound of which our lists have no measured structure. If it isn't really so stable, the defect would usually cost less."], "on HSE06": ["Our DFT code then relaxed the perfect cell and three of the defect's structures in HSE06, on the same lattice but without dispersion forces. The perfect cell's atoms moved by up to 0.01 Å, which gained 0.01 eV, and the defect's structures were given the same moves beforehand. The valence-band top and the gap of 0.72 eV are HSE06's by our DFT code for the crystal's own cell, whose atoms were relaxed likewise, but on a k-mesh and with its symmetry kept. That hardly changed the gap.", "At each structure's end our DFT code searched for a lower electronic state, with the net spin free. The atoms were held in that search, so it can miss a state that is lower only once they have moved. For the states that count it found none more than 0.03 eV lower.", "With r²SCAN+rVV10, VASP also relaxed the states that are stable or nearly so in a larger supercell, of 100 atoms whose images lie 14.0 Å apart, and corrected them likewise. That changed their energies by −0.08 eV at +1, −0.04 eV at 0 and +0.03 eV at −1. In that cell they and the perfect crystal were last relaxed with four k-points in place of one, which by itself changed their energies by up to 0.05 eV. One k-point had distorted the perfect crystal there, by 0.06 Å (root mean square), which the four undid. The first supercell keeps such a distortion, of 0.04 Å in r²SCAN+rVV10, so its structures are less sure. HSE06 wasn't run in that cell, and its energies at those charges are given the same changes. Any other charge takes the change of the nearest one that was repeated.", "As the Fermi level rises through the gap, the defect's charge goes from +1 to 0, then −1. (+1/0) lies 0.28 eV above the valence-band top and 0.44 eV below the conduction-band bottom. (0/−1) lies 0.38 eV above the valence-band top and 0.34 eV below the conduction-band bottom.", "Counting from the valence-band top, the study from r²SCAN+rVV10's energies, in the same gap, has (+1/0) at 0.25 eV; (0/−1) at 0.41 eV.", "At a charge of −1, it has 6 Te at 2.86 to 3.12 Å, where Ge had 6 Te at 2.81 to 3.24 Å. At a charge of 0, with one unpaired electron, it has 6 Te at 2.79 to 3.11 Å, where Ge had 6 Te at 2.81 to 3.24 Å. At a charge of +1, it has 6 Te at 2.75 to 3.17 Å, where Ge had 6 Te at 2.81 to 3.24 Å.", "The defect's own relaxation in HSE06 gained 0.02 eV at +1, 0.00 eV at 0 and 0.00 eV at −1.", "At a charge of −1 the defect can capture a hole from the valence-band top, which frees 0.38 eV. The atoms then move, by 2.0 amu^½ Å in mass-weighted distance, and give 0.10 eV to phonons, so the emission peaks at 0.29 eV. They relax too little within the cell for the phonons' energy to be told from noise, but by a classical estimate the band is 0.17 eV wide at half its height at 300 K. As it came, that energy is 17 meV, for a Huang–Rhys factor of 5.8, which is only for information. The two states' parabolas cross 0.21 eV up, which is the classical barrier to capture without light. Any error in HSE06's gap passes into these energies. With so little relaxation the barrier can't be told from noise either. This hybrid's light, as it's calculated here, wasn't checked against measurement.", "The charge 0 is stable by only 0.05 eV, which is within this method's error, so it may not be stable at all."], "on DD-RSH-CAM": ["Our DFT code then relaxed the perfect cell and three of the defect's structures in DD-RSH-CAM, on the same lattice but without dispersion forces. The perfect cell's atoms moved by up to 0.01 Å, which gained 0.01 eV, and the defect's structures were given the same moves beforehand. The valence-band top and the gap of 0.54 eV are DD-RSH-CAM's by our DFT code for the crystal's own cell, whose atoms were relaxed likewise, but on a k-mesh and with its symmetry kept. That narrowed the gap by 0.01 eV. DD-RSH-CAM's share of exact exchange falls from 100% at short range to 3% at long range, which is the inverse of the crystal's electronic permittivity, and is half way between at 0.4 Å.", "At each structure's end our DFT code searched for a lower electronic state, with the net spin free. The atoms were held in that search, so it can miss a state that is lower only once they have moved. For the states that count it found none more than 0.03 eV lower.", "With r²SCAN+rVV10, VASP also relaxed the states that are stable or nearly so in a larger supercell, of 100 atoms whose images lie 14.0 Å apart, and corrected them likewise. That changed their energies by −0.08 eV at +1, −0.04 eV at 0 and +0.03 eV at −1. In that cell they and the perfect crystal were last relaxed with four k-points in place of one, which by itself changed their energies by up to 0.05 eV. One k-point had distorted the perfect crystal there, by 0.06 Å (root mean square), which the four undid. The first supercell keeps such a distortion, of 0.04 Å in r²SCAN+rVV10, so its structures are less sure. DD-RSH-CAM wasn't run in that cell, and its energies at those charges are given the same changes. Any other charge takes the change of the nearest one that was repeated.", "As the Fermi level rises through the gap, the defect's charge goes from +1 to 0, then −1. (+1/0) lies 0.15 eV above the valence-band top and 0.39 eV below the conduction-band bottom. (0/−1) lies 0.23 eV above the valence-band top and 0.30 eV below the conduction-band bottom.", "Counting from the valence-band top, the study from r²SCAN+rVV10's energies, in HSE06's gap of 0.7 eV, has (+1/0) at 0.25 eV; (0/−1) at 0.41 eV. That puts (+1/0) 0.47 eV and (0/−1) 0.31 eV below HSE06's conduction-band bottom.", "At a charge of −1, it has 6 Te at 2.87 to 3.10 Å, where Ge had 6 Te at 2.82 to 3.22 Å. At a charge of 0, with one unpaired electron, it has 6 Te at 2.80 to 3.09 Å, where Ge had 6 Te at 2.82 to 3.22 Å. At a charge of +1, it has 6 Te at 2.77 to 3.15 Å, where Ge had 6 Te at 2.82 to 3.22 Å.", "The defect's own relaxation in DD-RSH-CAM gained 0.01 eV at +1, 0.00 eV at 0 and 0.00 eV at −1.", "At a charge of 0 the defect can capture an electron from the conduction-band bottom, which frees 0.30 eV. The atoms then move, by 2.0 amu^½ Å in mass-weighted distance, and give 0.08 eV to phonons, so the emission peaks at 0.22 eV. Of that relaxation, 0.02 eV is the correction for the cell's size, mostly for the ions' polarisation beyond it. The motion and its forces are only those within the cell. They relax too little within the cell for the phonons' energy to be told from noise, but by a classical estimate the band is 0.15 eV wide at half its height at 300 K. As it came, that energy is 18 meV, for a Huang–Rhys factor of 4.6, which is only for information. The two states' parabolas cross 0.15 eV up, which is the classical barrier to capture without light. Any error in DD-RSH-CAM's gap passes into these energies. With so little relaxation the barrier can't be told from noise either. This hybrid's light, as it's calculated here, wasn't checked against measurement.", "The charge 0 is stable by only 0.04 eV, which is within this method's error, so it may not be stable at all."]}, "run_times": ["HSE06 single point, with a search for lower states, in our DFT code, 2 runs (50 atoms): 11 to 18 s each on one H200.", "HSE06 relaxation, with a search for lower states, in our DFT code, 4 runs (50 atoms): 9 to 22 s each on one H200.", "HSE06 band edges of the host in our DFT code (2 atoms): 6 s on 16 vCPUs (AMD EPYC).", "HSE06 relaxation of the host's own cell in our DFT code (2 atoms): 12 s on 8 vCPUs (AMD EPYC).", "HSE06 band edges of the host in our DFT code (2 atoms): 37 s on 8 vCPUs (Intel Xeon).", "DD-RSH-CAM single point, with a search for lower states, in our DFT code, 2 runs (50 atoms): 15 to 19 s each on one H200.", "DD-RSH-CAM relaxation, with a search for lower states, in our DFT code, 4 runs (50 atoms): 11 to 20 s each on one H200.", "DD-RSH-CAM band edges of the host in our DFT code (2 atoms): 9 s on 16 vCPUs (AMD EPYC).", "DD-RSH-CAM relaxation of the host's own cell in our DFT code (2 atoms): 9 s on 8 vCPUs (AMD EPYC).", "DD-RSH-CAM band edges of the host in our DFT code (2 atoms): 42 s on 8 vCPUs (Intel Xeon).", "HSE06 single point of a reference in our DFT code, 2 runs (1 to 2 atoms): 11 to 16 s each on 8 vCPUs (AMD EPYC).", "r²SCAN+rVV10 single point, with a search for lower states, in our DFT code, 4 runs (50 atoms): 36 to 49 s each on 8 vCPUs (AMD EPYC).", "r²SCAN+rVV10 single point of a reference in our DFT code, 2 runs (1 to 2 atoms): 4 to 5 s each on 8 vCPUs (AMD EPYC, Intel Xeon).", "G₀W₀ of the host in our DFT code (2 atoms): 43 s on 16 vCPUs (Intel Xeon).", "G₀W₀ of a doped supercell in our DFT code (50 atoms): 232 s on 16 vCPUs (Intel Xeon)."]}